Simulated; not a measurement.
{"formula": "CaAgBiF6", "space_group": "P4_2nm", "property": "Raman spectrum", "method": {"name": "harmonic modes at Γ, from force constants, Born charges and Raman tensors by perturbation theory in r²SCAN, with Placzek's formula for a powder's areas at 532 nm and 300 K, off resonance", "program": "The DFT code, with our own scripts for the modes, their symmetries and their areas", "known_error": "In our tests on 40 insulators, half of 110 measured Raman lines were met within 1.4%, and nine in ten within 7%; none of those crystals had an imaginary mode at Γ."}, "notes": ["Strongest means of largest area. Widths aren't calculated, and a narrow line may stand taller.", "A mode whose frequency is imaginary or zero has no Raman strength.", "Only a few kinds of bond are examined in naming a mode's motion, so it may also stretch others.", "Polar modes are given at their transverse frequencies, with only the Raman area that is scattered within about 15 cm⁻¹ of those. Their longitudinal and oblique waves scatter at other frequencies, and are left out of the lines, the total and the shares.", "A negative frequency is an imaginary one.", "The vibrations are calculated without spin–orbit coupling, which can shift them with such heavy atoms.", "Stability away from Γ wasn't calculated.", "The remaining notes are on the crystal's structure and ground state.", "r²SCAN puts Cu's and Ag's filled d levels too high, so such a compound's gap is typically 1 to 2 eV too narrow, and can close.", "With spin–orbit coupling a gap in r²SCAN is usually too narrow, so it needn't be nearer the real one than the gap without."], "caution": "Some of these results are doubtful; see the notes after them.", "structure": {"cell": {"a": 5.298, "c": 11.082}, "sites": [["Ag", "2a", 0, 0, 0], ["Ca", "2a", 0, 0, 0.3338], ["Bi", "2a", 0, 0, 0.6653], ["F", "4c", 0.1846, 0.1846, 0.4969], ["F", "4c", 0.1998, 0.1998, 0.1816], ["F", "4c", 0.1999, 0.1999, 0.8156]], "relaxed_in": "r²SCAN", "starting_structure": "a calculated one from the Alexandria database"}, "values": {"lines_allowed_by_symmetry": 34, "strongest_line_cm-1": null, "strongest_line_percent_of_area": null, "strongest_line_efficiency_1e-9_per_cm_per_sr": null, "total_efficiency_1e-9_per_cm_per_sr": null, "lines": [{"frequency_cm-1": -40, "symmetry": "E", "area_percent_of_strongest": null, "kinetic_energy_and_motion": "F 53%, Bi 40%; bends BiF₆ groups"}, {"frequency_cm-1": -15, "symmetry": "B1", "area_percent_of_strongest": null, "kinetic_energy_and_motion": "F 100%; turns BiF₆ groups"}, {"frequency_cm-1": 39, "symmetry": "E", "area_percent_of_strongest": null, "kinetic_energy_and_motion": "F 42%, Bi 38%"}, {"frequency_cm-1": 47, "symmetry": "E", "area_percent_of_strongest": null, "kinetic_energy_and_motion": "Ag 75%, F 21%"}, {"frequency_cm-1": 63, "symmetry": "B2", "area_percent_of_strongest": null, "kinetic_energy_and_motion": "Ag 48%, Bi 35%"}, {"frequency_cm-1": 79, "symmetry": "E", "area_percent_of_strongest": null, "kinetic_energy_and_motion": "F 63%, Ag 31%"}, {"frequency_cm-1": 100, "symmetry": "E", "area_percent_of_strongest": null, "kinetic_energy_and_motion": "F 64%, Ag 22%"}, {"frequency_cm-1": 104, "symmetry": "A1", "area_percent_of_strongest": null, "kinetic_energy_and_motion": "Ag 73%, Bi 18%"}, {"frequency_cm-1": 105, "symmetry": "B2", "area_percent_of_strongest": null, "kinetic_energy_and_motion": "Bi 47%, Ag 42%"}, {"frequency_cm-1": 107, "symmetry": "E", "area_percent_of_strongest": null, "kinetic_energy_and_motion": "F 69%, Ag 16%"}, {"frequency_cm-1": 111, "symmetry": "B1", "area_percent_of_strongest": null, "kinetic_energy_and_motion": "F 100%; bends BiF₆ groups"}, {"frequency_cm-1": 150, "symmetry": "E", "area_percent_of_strongest": null, "kinetic_energy_and_motion": "F 83%, Ca 16%; bends BiF₆ groups"}, {"frequency_cm-1": 159, "symmetry": "B2", "area_percent_of_strongest": null, "kinetic_energy_and_motion": "F 69%, Ca 22%; stretches Ag–F"}, {"frequency_cm-1": 163, "symmetry": "E", "area_percent_of_strongest": null, "kinetic_energy_and_motion": "F 53%, Ca 29%; stretches Ag–F"}, {"frequency_cm-1": 172, "symmetry": "B1", "area_percent_of_strongest": null, "kinetic_energy_and_motion": "F 100%; bends BiF₆ groups"}, {"frequency_cm-1": 176, "symmetry": "A1", "area_percent_of_strongest": null, "kinetic_energy_and_motion": "F 81%; bends BiF₆ groups"}, {"frequency_cm-1": 198, "symmetry": "A1", "area_percent_of_strongest": null, "kinetic_energy_and_motion": "F 62%, Bi 33%; stretches Bi–F antisymmetrically"}, {"frequency_cm-1": 208, "symmetry": "E", "area_percent_of_strongest": null, "kinetic_energy_and_motion": "F 65%, Bi 18%"}, {"frequency_cm-1": 228, "symmetry": "E", "area_percent_of_strongest": null, "kinetic_energy_and_motion": "F 54%, Ca 28%, Bi 17%; stretches Bi–F antisymmetrically"}, {"frequency_cm-1": 232, "symmetry": "B2", "area_percent_of_strongest": null, "kinetic_energy_and_motion": "F 63%, Ca 36%; stretches Ag–F"}, {"frequency_cm-1": 243, "symmetry": "B2", "area_percent_of_strongest": null, "kinetic_energy_and_motion": "F 95%; bends BiF₆ groups"}, {"frequency_cm-1": 248, "symmetry": "A1", "area_percent_of_strongest": null, "kinetic_energy_and_motion": "F 87%; bends BiF₆ groups"}, {"frequency_cm-1": 264, "symmetry": "E", "area_percent_of_strongest": null, "kinetic_energy_and_motion": "F 58%, Ca 39%"}, {"frequency_cm-1": 285, "symmetry": "E", "area_percent_of_strongest": null, "kinetic_energy_and_motion": "F 91%; stretches Bi–F antisymmetrically"}, {"frequency_cm-1": 287, "symmetry": "A1", "area_percent_of_strongest": null, "kinetic_energy_and_motion": "F 51%, Ca 49%"}, {"frequency_cm-1": 306, "symmetry": "E", "area_percent_of_strongest": null, "kinetic_energy_and_motion": "F 71%, Ca 26%; stretches Ag–F"}, {"frequency_cm-1": 344, "symmetry": "A1", "area_percent_of_strongest": null, "kinetic_energy_and_motion": "F 92%; bends BiF₆ groups"}, {"frequency_cm-1": 363, "symmetry": "E", "area_percent_of_strongest": null, "kinetic_energy_and_motion": "F 89%; stretches Bi–F antisymmetrically"}, {"frequency_cm-1": 365, "symmetry": "B2", "area_percent_of_strongest": null, "kinetic_energy_and_motion": "F 82%"}, {"frequency_cm-1": 374, "symmetry": "B2", "area_percent_of_strongest": null, "kinetic_energy_and_motion": "F 96%; stretches Bi–F antisymmetrically"}, {"frequency_cm-1": 376, "symmetry": "A1", "area_percent_of_strongest": null, "kinetic_energy_and_motion": "F 96%; stretches Bi–F antisymmetrically"}, {"frequency_cm-1": 391, "symmetry": "B2", "area_percent_of_strongest": null, "kinetic_energy_and_motion": "F 81%, Ca 15%; stretches Ag–F"}, {"frequency_cm-1": 460, "symmetry": "A1", "area_percent_of_strongest": null, "kinetic_energy_and_motion": "F 99%; stretches Bi–F symmetrically"}, {"frequency_cm-1": 485, "symmetry": "B2", "area_percent_of_strongest": null, "kinetic_energy_and_motion": "F 87%; stretches Bi–F"}], "optical_modes_by_where_symmetry_allows_them": {"Raman": "3B1 + 9B2", "Raman and infrared": "8A1 + 14E", "neither Raman nor infrared": "3A2"}, "mean_electronic_permittivity": 2.53}, "ground_state": {"method": "r²SCAN", "program": "dft", "energy_above_hull_meV_per_atom": 88, "magnetic_order": "none"}, "notes_on_the_results": {"notes": ["Its lines under 50 cm⁻¹ aren't counted among the strongest, in the shares or in the efficiencies. They lie close to the laser's own line, and their areas go nearly as the inverse square of an unsure frequency. As calculated, and in percent of the strongest line above 50 cm⁻¹, those areas are 6 at 39 and 15 at 47 cm⁻¹.", "By the unsettled areas, the line of largest area above 50 cm⁻¹, at 248 cm⁻¹ and of symmetry A1, has an efficiency of 15.1 × 10⁻⁹ per cm and steradian, and 13% of the area of all the transverse lines above 50 cm⁻¹. Together, they have 116 × 10⁻⁹ per cm and steradian.", "The line at 344 cm⁻¹ is 87% as strong as the strongest, so a small error could make them change places.", "No strongest line or area counts as a value, since the structure is unstable as calculated.", "In the vibration at 248 cm⁻¹, with the largest move of an atom taken as 0.1 Å, the first-order changes of length include −0.02 to +0.06 Å for Bi–F (2.24 to 2.32 Å long, and changing most at 2.32), −0.05 to +0.07 Å for Ca–F (2.26 to 2.28 Å long, and changing most at 2.26) and −0.10 to +0.06 Å for Ag–F (2.36 to 2.53 Å long, and changing most at 2.53).", "For the three strongest lines above 50 cm⁻¹ by the unsettled areas, the sites with at least 15% of the kinetic energy are: F3 (47%) and F1 (28%) in the A1 line at 248 cm⁻¹; F1 (78%) in the A1 line at 344 cm⁻¹; F2 (46%), F1 (18%) and Bi (18%) in the E line at 208 cm⁻¹. An element's sites are numbered in the structure's order.", "An imaginary frequency means that in r²SCAN the crystal would distort along that vibration. Moving the atoms along the vibration at 40i cm⁻¹ would lower the space group to Cm or Pc, or further, depending on how its components are combined."]}, "run_times": {"this_property": ["r²SCAN DFPT Γ-point phonons, permittivity and Born charges with their ground state (18 atoms, 32 k-points, further k-points of its own for the field's response): 32 s on 16 vCPUs (AMD EPYC).", "r²SCAN DFPT Raman tensors and χ⁽²⁾ with their ground state (18 atoms, 18 k-points, 32-point k-mesh for the density and further k-points of its own for the field's response): 68 s on 16 vCPUs (AMD EPYC).", "Together these used 27 vCPU-minutes."]}}